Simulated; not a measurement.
{"formula": "CsMo(SO4)2", "space_group": "P-3", "property": "effective masses", "method": {"name": "r²SCAN+U without spin–orbit coupling or phonons, as the bare bands' conductivity masses, averaged over each edge's carriers at 300 K", "program": "The DFT code and BoltzTraP2 26.3.1"}, "notes": ["A carrier's mass is the harmonic mean over directions.", "The distance to the next band is the least at one k-point, among the states within 0.1 eV of the edge.", "A density-of-states mass is that of one band with both spins which would hold as many carriers.", "The moments are held in their order, which a real crystal may have lost at 300 K. Another order, even of nearly the same energy, can halve or double a heavy mass.", "Values are capped at 50 mₑ. A heavier mass is only rough, and the interpolation's noise can make it far too light.", "These masses can depend strongly on the U, and with the same U two codes differed by a quarter in one of our tests. Real carriers in such a crystal may hop as small polarons, which are left out.", "The remaining notes are on the crystal's structure and ground state.", "The gap in r²SCAN+U may be too narrow, but a U on Mo or W can also open a gap in a crystal that is really a metal.", "r²SCAN+U can choose the wrong magnetic order, or give one to a crystal that really has none."], "caution": "Some of these results are doubtful; see the notes after them.", "values": {"electron_mass_mₑ": 8.1, "electron_masses_by_direction_mₑ": {"in the ab plane": 5.5, "along c": "over 50"}, "electron_density_of_states_mass_mₑ": 9.4, "effective_density_of_conduction_states_at_300_K_per_cm3": 7.2e+20, "conduction_bottom_at": "M", "distance_to_the_next_conduction_band_of_its_spin_eV": 0.01, "distance_to_the_conduction_bottom_of_the_other_spin_eV": 0.14, "hole_mass_mₑ": 17, "hole_masses_by_direction_mₑ": {"in the ab plane": 12, "along c": "over 50"}, "hole_density_of_states_mass_mₑ": 15, "effective_density_of_valence_states_at_300_K_per_cm3": 1.4e+21, "valence_top_at": "L", "distance_to_the_next_valence_band_of_its_spin_eV": 0.3, "distance_to_the_valence_top_of_the_other_spin_eV": 1.43}, "structure": {"cell": {"a": 4.967, "c": 8.938}, "sites": [["Cs", "1a", 0, 0, 0], ["Mo", "1b", 0, 0, 0.5], ["S", "2d", "1/3", "2/3", 0.3014], ["O", "2d", "1/3", "2/3", 0.139], ["O", "6g", 0.0683, 0.3701, 0.3576]], "relaxed_in": "r²SCAN+U (U = 2.7 eV on Mo)", "starting_structure": "a calculated one from the Alexandria database"}, "ground_state": {"method": "r²SCAN+U", "program": "dft", "energy_above_hull_meV_per_atom": 0, "magnetic_order": "ferromagnetic", "kind_of_order_is_decided_in_this_method": false}, "notes_on_the_results": {"notes": ["Electrons, whose edge lies at M: 5.47 mₑ in the ab plane and 230 along c, with a harmonic mean of 8.11. Their density-of-states mass, that of one band with both spins which would hold as many carriers as all their valleys do, is 9.36 mₑ. At the edge's own wavevector, the next band of its spin lies 0.20 eV higher. Among the states within 0.1 eV of the edge, that vertical distance falls to about 0.01 eV. The other spin's edge lies about 0.14 eV higher.", "Holes, whose edge lies at L: 12.1 mₑ in the ab plane and 120 along c, with a harmonic mean of 17.2. Their density-of-states mass, that of one band with both spins which would hold as many carriers as all their valleys do, is 14.6 mₑ. At the edge's own wavevector, the next band of its spin lies 0.31 eV lower. Among the states within 0.1 eV of the edge, that vertical distance falls to about 0.30 eV. The other spin's edge lies about 1.43 eV lower.", "The remaining notes are on the crystal's structure and ground state.", "The magnetic order is undecided, since the lowest states are too close to rank with confidence."], "on_the_method": {"known_error": "We have no test on magnets or on bands as narrow as its electrons' and holes', whose masses depend strongly on the functional and the U, and whose real carriers often hop as small polarons."}}, "run_times": {"this_property": ["r²SCAN+U single point with band energies, 4 runs (12 atoms, 288 k-points, spin-polarised): from 12 s (bands at 58 k-points) to 30 s (bands at 275 k-points) on 16 vCPUs (AMD EPYC), summing to 83 s.", "BoltzTraP2, band interpolation and Boltzmann transport (12 atoms, 8 bands, 297 irreducible k-points): 6 s on 4 vCPUs (AMD EPYC).", "Together these used 23 vCPU-minutes."]}}